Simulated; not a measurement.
{"formula": "Co2Ta9S6", "space_group": "P-62m", "property": "electron–phonon coupling and superconductivity", "method": {"name": "An attempt at harmonic phonons and their coupling to the electrons by linear response in r²SCAN, without spin–orbit coupling", "program": "dft", "known_error": "In our tests, several metals that have been made had an imaginary phonon in PBEsol, and of the 48 that didn't, three had one in r²SCAN."}, "notes": ["The run wasn't on the structure given, but on the one to which it relaxes again in r²SCAN without moments.", "The remaining notes are on the crystal's structure and ground state.", "A measured crystal that otherwise matches it is reported with a distortion to a lower symmetry, which the calculated one lacks.", "r²SCAN can give a metal moments that are too large, or that the real one lacks, and can choose the wrong order."], "caution": "The crystal's structure or ground state is in some doubt; see the notes after the results.", "structure": {"cell": {"a": 10.224, "c": 3.346}, "sites": [["Co", "2c", "1/3", "2/3", 0], ["Ta", "3f", 0.4556, 0, 0], ["Ta", "6k", 0.2002, 0.737, 0.5], ["S", "3f", 0.7037, 0, 0], ["S", "3g", 0.2728, 0, 0.5]], "relaxed_in": "r²SCAN", "starting_structure": "a calculated one from the Materials Project"}, "values": {"electron_phonon_coupling_lambda": null, "superconducting_temperature_K": null}, "ground_state": {"method": "r²SCAN", "program": "dft", "energy_above_hull_meV_per_atom": 0, "magnetic_order": "antiferromagnetic"}, "notes_on_the_results": {"notes": ["No value is given. The ground state has moments, which a run in PBEsol didn't keep, and this calculation is of the crystal without them.", "In r²SCAN it has an imaginary harmonic phonon, of 7.2i meV at q = (0, 0, 0.5) in the reciprocal axes of the cell that is given. The crystal may distort, or be held by its atoms' own motion, or the functional may be wrong. In that phonon, Co has 50% of the atoms' mean square displacement, Ta 39% and S 12%. That displacement is 62% along c and 38% in the plane of a and b. Of the mean square motion between Co and its nearest neighbours (Ta), 9% is along the bonds and the rest across them. The run stops at the first phonon past about 2.5i meV, so any that it hadn't reached may be more strongly imaginary.", "The remaining notes are on the crystal's structure and ground state.", "In its magnetic order, a distortion shifts atoms by up to 0.01 Å, which is averaged out in the structure that is given."]}, "run_times": {"this_property": ["r²SCAN single point, 2 runs (17 atoms): 24 s (63 k-points) and 70 s (375 k-points) on 4 vCPUs (AMD EPYC).", "r²SCAN relaxation (17 atoms, 176 k-points, 6 steps): 23 s on 16 vCPUs (AMD EPYC).", "r²SCAN DFPT electron–phonon coupling with its ground state, Boltzmann resistivity and Eliashberg equations, stopped early after an imaginary phonon (17 atoms, 128 k-points, 16-point q-mesh): 2.4 h on 60 vCPUs (Intel Xeon).", "Together these used 147 vCPU-hours."]}}